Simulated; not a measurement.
{"series": "The intrinsic stacking fault on (1 1 1) in zinc-blende GaSb, by free carriers", "what_changes": "the free carriers", "about": "These values are gathered from the members' own records, and the series may have further members that aren't given here. A pair of members is compared in the methods that have both. The methods disagree on it if two put it in opposite orders, each by more than any stated margin, and it's otherwise too close to tell if one is within that margin. Signs are counted likewise. A percentage is null where the mean size is within the margin. Agreement between methods doesn't show that they're right.", "quantities": [{"quantity": "the fault's energy, in mJ/m²", "methods_and_checks": [{"for": ["10×10²⁰ free electrons per cm³", "2×10²⁰ free electrons per cm³", "2×10²⁰ free holes per cm³", "10×10²⁰ free holes per cm³"], "about": "r²SCAN relaxed a member in the DFT code, with plane waves and PAW, and any other functional is a single point on that structure, scaled to its own volume but for HSE06 and TASK. The carriers have a uniform background of opposite charge in place of dopants, in the neutral crystal's lattice. The smearing weakens their binding, and a deep level can draw only on the carriers of this short cell. Against measured intrinsic, I2 and single Shockley faults in 20 semiconductors, the median error was 10% (6 mJ/m²) in r²SCAN, 11% in HSE06, 18% in PBEsol and 29% in LDA. r²SCAN missed by a factor of 1.7 to 4.6 in ZnO, where it was low, and in GaN, InN, BeO, ZnS and ZnSe, where it was high. Other stackings' energies weren't checked. The effect of strain or of carriers hasn't been checked against measurements."}, {"for": ["none"], "about": "r²SCAN relaxed a member in the DFT code, with plane waves and PAW, and any other functional is a single point on that structure, scaled to its own volume but for HSE06 and TASK. Against measured intrinsic, I2 and single Shockley faults in 20 semiconductors, the median error was 10% (6 mJ/m²) in r²SCAN, 11% in HSE06, 18% in PBEsol and 29% in LDA. r²SCAN missed by a factor of 1.7 to 4.6 in ZnO, where it was low, and in GaN, InN, BeO, ZnS and ZnSe, where it was high. Other stackings' energies weren't checked."}], "members": [{"member": "10×10²⁰ free electrons per cm³", "r2SCAN": 41.5, "HSE06": 35.7, "PBEsol": 38.4, "LDA": 36.5}, {"member": "2×10²⁰ free electrons per cm³", "r2SCAN": 49.4, "HSE06": 44.0, "PBEsol": 46.5, "LDA": 48.1}, {"member": "none", "r2SCAN": 48.8, "HSE06": 43.8, "PBEsol": 45.9, "LDA": 48.0}, {"member": "2×10²⁰ free holes per cm³", "r2SCAN": 47.6, "HSE06": 41.5, "PBEsol": 44.7, "LDA": 46.8}, {"member": "10×10²⁰ free holes per cm³", "note": "In HSE06 the DFT code warned of excitonic_instability. That is a numerical caution on a cell with little or no gap, and not a finding.", "r2SCAN": 45.7, "HSE06": 39.6, "PBEsol": 42.7, "LDA": 44.9}], "agreement": {"margin": 2.0, "all methods": {"on_each_member's_sign": {"agree": 5, "disagree": 0}, "on_each_pair's_order": {"agree": 6, "disagree": 0, "too_close_to_tell": 4}}, "HSE06 against r2SCAN": {"on_each_member's_sign": {"agree": 5, "disagree": 0}, "on_each_pair's_order": {"agree": 6, "disagree": 0, "too_close_to_tell": 4}, "mean_difference": -5.68, "mean_absolute_difference_as_percent_of_the_mean_size": 12.2, "mean_absolute_difference_in_changes_between_members_as_percent_of_their_mean_size": 15.3}, "PBEsol against r2SCAN": {"on_each_member's_sign": {"agree": 5, "disagree": 0}, "on_each_pair's_order": {"agree": 6, "disagree": 0, "too_close_to_tell": 4}, "mean_difference": -2.96, "mean_absolute_difference_as_percent_of_the_mean_size": 6.4, "mean_absolute_difference_in_changes_between_members_as_percent_of_their_mean_size": 2.6}, "LDA against r2SCAN": {"on_each_member's_sign": {"agree": 5, "disagree": 0}, "on_each_pair's_order": {"agree": 6, "disagree": 0, "too_close_to_tell": 4}, "mean_difference": -1.74, "mean_absolute_difference_as_percent_of_the_mean_size": 3.7, "mean_absolute_difference_in_changes_between_members_as_percent_of_their_mean_size": 47.1}}}]}